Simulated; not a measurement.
{"formula": "BaFeO3", "space_group": "P6_3/mmc", "property": "surface energy and work function", "of": {"face": "(1 0 -1 0)", "termination": "2 O, with Ba2Fe2O2 at 0.69 Å beneath it as cut"}, "method": {"name": "r²SCAN on a slab", "program": "dft"}, "notes": ["The cut breaks 31.2 Ba–O (2.81 to 2.85 Å) and 5.2 Fe–O (1.86 Å) bonds per nm², for the two new faces together.", "The slab is bare and stoichiometric. A learned potential (PET-OMat) chose its cut and starting positions, from which r²SCAN relaxed it.", "The remaining notes are on the crystal's structure and ground state.", "Without a U, r²SCAN can turn an insulating oxide or halide with moments into a metal.", "r²SCAN can give a metal moments that are too large, or that the real one lacks, and can choose the wrong order."], "caution": "Some of these results are doubtful; see the notes after them.", "values": {"surface_energy_J_per_m2": null, "work_function_eV": null}, "structure": {"cell": {"a": 5.626, "c": 13.661}, "sites": [["Ba", "2b", 0, 0, 0.25], ["Ba", "4f", "1/3", "2/3", 0.0903], ["Fe", "2a", 0, 0, 0], ["Fe", "4f", "1/3", "2/3", 0.6561], ["O", "6h", 0.5218, 0.0436, 0.25], ["O", "12k", 0.1724, 0.3448, 0.5834]], "relaxed_in": "r²SCAN", "starting_structure": "a calculated one from the Materials Project", "slab": {"atoms": 90, "thickness_A": 14.6, "surface_cell": {"a": 5.63, "b": 13.66, "gamma": 90.0}}}, "ground_state": {"method": "r²SCAN", "program": "dft", "energy_above_hull_meV_per_atom": 23, "magnetic_order": "ferromagnetic"}, "notes_on_the_results": {"notes": ["The slab, or the cell that it's set against, may not have kept the crystal's state of spins and orbitals. So its figures are unreliable, and none is given as a value.", "In r²SCAN+U (U = 2.5 eV on Fe) the crystal is a metal. Here it's relaxed and cut without the U, which our slabs keep only for closed shells, or for magnets with a clear gap. The slab's d or f electrons may still have settled in other orbitals than the crystal's, which isn't checked directly.", "The remaining notes are on the crystal's structure and ground state.", "The crystal lies 23 meV per atom above another structure of this formula, in space group R3m.", "The ground state's Fermi level lies about 0.4 eV above a gap of about 0.6 eV, with 2 electrons between them for every 30 atoms."], "on_the_method": {"known_error": "None applies, since it gives no value."}}, "run_times": {"this_property": ["The learned potential PET-OMat, first guess at the structure, which DFT may not use (30 atoms): 8 s on 4 vCPUs (AMD EPYC).", "The learned potential PET-OMat, screening and relaxations of candidate slabs, 4 runs: from 75 s (at most 96 atoms, 1 face) to 3.6 min (at most 159 atoms, 8 faces) on 16 vCPUs (Intel Xeon), summing to 8.4 min.", "r²SCAN relaxation in a fixed cell, 5 runs (spin-polarised, cell with vacuum): from 70 s (30 atoms, 49 k-points, 8 steps) to 31 min (90 atoms, 21 k-points, 13 steps) on 16 vCPUs (AMD EPYC), summing to 57 min.", "r²SCAN single point, 9 runs (spin-polarised): from 37 s (30 atoms, 500 k-points) to 14 min (90 atoms, 40 k-points, cell with vacuum) on 16 vCPUs (AMD EPYC), summing to 45 min.", "Together these used 29 vCPU-hours.", "These runs were for 5 cuts of its faces together."]}}